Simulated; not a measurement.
{"material": "amorphous Si₈₉Zr₁₁ oxynitride with 76% N", "nominal_atomic_percent": {"N": 44.97, "O": 14.2, "Si": 36.34, "Zr": 4.49}, "how_its_cells_were_made": "The learned potential PET-MAD-S 1.6 cooled 6 melts of about 98 atoms (starting temperature 3500 to 4000 K) at 76 to 89 K/ps, with its pressure corrected to DFT's, to 45% of their starting temperature, and then to 300 K in a few ps. VASP, in r²SCAN+rVV10 without spin, then relaxed each glass's atoms and volume at 0 K. Springs kept the hot anions from pairing. So fast a quench leaves more disorder than a real glass has, and the composition may really crystallise or unmix.", "cell": "Number 5 of 6. One cell's values scatter about the glass's.", "atoms_in_the_cell": {"N": 44, "O": 14, "Si": 36, "Zr": 4}, "structure": {"method": "A learned potential's quench, last relaxed in r²SCAN+rVV10 by our DFT code.", "cubic_cell_side_angstrom": 10.307, "positions_angstrom": {"N": [[0.08, 8.24, 0.86], [3.14, 3.82, 8.64], [1.62, 1.78, 6.66], [2.22, 9.87, 0.9], [6.99, 6.77, 7.44], [2.74, 4.46, 3.88], [5.39, 2.59, 7.79], [6.39, 4.82, 8.87], [4.02, 2.46, 5.35], [5.41, 3.92, 2.7], [2.06, 4.36, 6.18], [8.44, 2.97, 9.38], [5.63, 7.62, 5.37], [4.71, 4.97, 6.26], [7.64, 9.67, 1.11], [9.11, 5.81, 8.79], [5.98, 2.64, 0.33], [5.81, 1.09, 3.11], [3.1, 7.19, 0.22], [3.88, 8.93, 3.17], [1.45, 6.53, 8.18], [1.18, 9.44, 6.71], [8.35, 4.02, 6.76], [3.09, 7.64, 6.16], [10.26, 0.34, 2.28], [4.44, 6.4, 8.26], [3.24, 4.66, 1.17], [6.6, 7.06, 0.33], [3.89, 1.49, 1.79], [9.78, 0.5, 10.03], [3.16, 8.85, 8.58], [0.34, 6.04, 4.82], [9.17, 1.3, 7.22], [1.04, 5.01, 0.12], [1.95, 7.05, 2.35], [7.94, 5.14, 4.24], [1.74, 2.27, 0.23], [9.18, 6.86, 2.59], [0.4, 3.65, 8.23], [4.82, 9.22, 0.94], [4.2, 0.81, 9.49], [7.03, 0.61, 8.8], [7.94, 4.73, 1.03], [3.87, 0.22, 6.34]], "O": [[0.66, 8.68, 3.8], [7.66, 9.31, 6.62], [2.13, 0.7, 4.1], [4.62, 6.27, 3.12], [8.52, 8.54, 9.19], [10.09, 0.57, 5.0], [7.99, 10.29, 3.76], [6.39, 7.95, 2.82], [5.71, 8.62, 8.81], [6.48, 1.01, 5.94], [8.57, 7.5, 5.29], [8.35, 1.93, 1.8], [7.76, 2.53, 4.48], [10.18, 3.52, 4.61]], "Si": [[7.17, 3.83, 10.14], [6.38, 8.49, 1.23], [9.09, 6.38, 4.2], [2.4, 3.8, 10.24], [3.03, 8.37, 1.53], [3.93, 4.76, 2.7], [2.92, 7.17, 8.84], [5.67, 1.67, 9.24], [0.67, 0.01, 3.79], [2.17, 6.01, 1.01], [1.87, 3.29, 7.48], [4.8, 4.37, 7.99], [5.0, 7.77, 3.75], [7.21, 7.83, 6.13], [4.48, 9.44, 9.48], [0.37, 7.67, 2.47], [4.53, 6.7, 6.46], [8.51, 0.37, 2.24], [7.01, 1.16, 4.28], [4.94, 1.6, 6.5], [8.25, 10.01, 9.79], [0.34, 0.63, 6.53], [1.16, 4.57, 4.75], [2.78, 1.27, 5.47], [7.65, 0.48, 7.22], [5.35, 2.4, 1.95], [0.49, 9.86, 0.77], [8.57, 3.81, 5.04], [9.16, 2.94, 7.86], [0.41, 5.32, 8.83], [4.57, 0.06, 2.44], [2.94, 1.08, 0.44], [2.91, 9.24, 6.96], [3.55, 4.1, 5.37], [6.02, 6.96, 8.94], [7.79, 5.31, 7.81]], "Zr": [[9.83, 2.47, 0.52], [6.87, 5.51, 2.47], [1.07, 7.36, 6.26], [8.82, 6.99, 0.23]]}}, "density": {"method": "The volume that VASP's r²SCAN+rVV10 gave after the learned potential's quench.", "known_error": "It was 4% from the measured density (root mean square) in 45 oxide glasses and dense films.", "g_per_cm3": 3.36}, "thermal_conductivity": {"method": "Calculated by the harmonic theory of Allen and Feldman, in r²SCAN+rVV10 without spin, by our plane-wave PAW DFT code. That relaxed the cell's atoms again at its volume, to 0.003 eV/Å, and found its force constants by perturbation theory, at 500 eV and Γ. They were interpolated to 4×4×4 wavevectors, with the long-ranged forces of the Born charges. A mode's diffusivity sums its couplings to the others by the heat flux, and we gave that sum's delta function a Gaussian's standard deviation of 1.8 meV, which is four spacings of the lower half of the modes. The modes have Bose–Einstein statistics, and the structure is frozen at every temperature. Anharmonicity, the long free paths of sound waves, any electrons' heat and a film's interfaces are left out.", "known_error": "It usually reads low, and it failed its check on films. For about 55 bulk oxide glasses at room temperature, it gave a median 0.8 of the measured value, and 0.65 to 1.1 for eight in ten. About a quarter of those were measured as diffusivities, which we multiplied by our own heat capacities. For 19 oxide and nitride films the median was 0.8 too, but that range was 0.5 to 1.6, and it predicted the changes between one laboratory's films no better than assuming none. In–Zn and In–Ga–Zn oxides read 0.45 to 0.75, and no oxide of Hf or Zr could be checked. Other temperatures are nearly unchecked, and the cold values can be much lower still, as Si₃N₄'s was at 100 K.", "at_300_k_w_per_m_k": 1.15, "along_x_y_and_z_at_300_k_w_per_m_k": [1.14, 1.27, 1.04], "by_temperature_w_per_m_k": {"100 K": 0.403, "150 K": 0.664, "200 K": 0.871, "250 K": 1.03, "300 K": 1.15, "400 K": 1.32, "500 K": 1.42, "600 K": 1.48}}, "dielectric_response": {"method": "Perturbation theory in r²SCAN+rVV10 by our DFT code, on a shifted 2×2×2 mesh, with the ions' part from the harmonic modes at Γ. One soft mode can dominate that part in a cell.", "known_error": "These weren't themselves checked against measurements. In 356 oxide cells both constants were a median 2% above those of a method in VASP, whose static constant erred by about 25% against measured oxides. That one was 1.6 to 1.8 times too high for five of nine films with much La or Zr, and only 0.4 to 0.6 of the four highest measured constants, those of Nb₂O₅, SrTa₂O₆, LaLuO₃ and a bismuth borate.", "electronic_dielectric_constant": 4.15, "static_dielectric_constant": 9.7, "mean_born_charges_e": {"N": -2.48, "O": -2.07, "Si": 3.34, "Zr": 4.52}}, "run_times": ["r²SCAN+rVV10 relaxation, perturbation theory with a field and Allen–Feldman sums in our DFT code (98 atoms): 325 s on 16 vCPUs (AMD EPYC)."]}